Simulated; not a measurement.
{"formula": "LiReO4", "space_group": "P-1", "property": "orbital make-up of the electronic states", "method": {"name": "r²SCAN, with Löwdin's projections of the states", "program": "our DFT code", "known_error": "In our tests on 61 crystals, our DFT code and VASP agreed within 0.05 eV on a centre and 1 point on a share nine times in ten, but another choice of orbitals often changes a share by 10 to 60% of itself, and typically moves a centre by 0.1 eV, or by 0.3 for an early metal's d and 0.7 for a metal's p."}, "notes": ["Our DFT code projects the states on free atoms' orbitals, made orthogonal by Löwdin's method, and our own script averages over energy, so counts and shares are approximate.", "A shell's centre is the mean energy of the middle 80% of its filled states, over all its element's atoms, and its marks are the means around their 10% and 90% points. Its count includes its share of the bonds, so a formally empty shell has one too.", "What a shell has below the lowest energy that is counted, as in the 2s bands of N, O and F, is left out, so its count can be short.", "Energies are from the valence-band top, and states are counted down to −12 eV. A shell may have gaps between its marks, so its centre is a mean and needn't be a level. Weight in a distant band can pull a mark far out, and the centre too.", "The shares of the highest filled and the lowest empty state are means over any states that are degenerate with them. Those within 0.3 eV can differ, since a flatter band nearby can outweigh that state.", "The rest of the states lies in shells that aren't named, such as most elements' outer s, or in no orbital, as between the atoms. Most metals' empty p shells aren't projected on, so their neighbours' counts and shares take in part of that weight.", "These states are calculated without spin–orbit coupling, which would split Re 5d.", "The remaining notes are on the crystal's structure and ground state.", "The gap in r²SCAN is typically 20 to 30% too narrow, by our tests."], "structure": {"cell": {"a": 6.907, "b": 8.411, "c": 9.675, "alpha": 96.77, "beta": 106.96, "gamma": 101.44}, "sites": [["Li", "2i", 0.0345, 0.1187, 0.2858], ["Li", "2i", 0.2547, 0.6986, 0.9104], ["Li", "2i", 0.4648, 0.3091, 0.509], ["Re", "2i", 0.0243, 0.2937, 0.6219], ["Re", "2i", 0.2973, 0.4046, 0.1598], ["Re", "2i", 0.4946, 0.0074, 0.2441], ["O", "2i", 0.0181, 0.1198, 0.7011], ["O", "2i", 0.0576, 0.279, 0.147], ["O", "2i", 0.1376, 0.2767, 0.4837], ["O", "2i", 0.1606, 0.4673, 0.7541], ["O", "2i", 0.2279, 0.6916, 0.4559], ["O", "2i", 0.2513, 0.5687, 0.0766], ["O", "2i", 0.2707, 0.8728, 0.7574], ["O", "2i", 0.344, 0.9103, 0.0691], ["O", "2i", 0.3582, 0.1296, 0.3173], ["O", "2i", 0.4296, 0.297, 0.0719], ["O", "2i", 0.4457, 0.478, 0.3431], ["O", "2i", 0.4544, 0.1394, 0.6504]], "relaxed_in": "r²SCAN", "starting_structure": "a measured one from the Crystallography Open Database"}, "values": {"filled_shells": {"Re 5d": {"electrons_per_atom": 3.8, "centre_eV": -4.0, "lower_mark_eV": -4.6, "upper_mark_eV": -3.5}, "O 2p": {"electrons_per_atom": 4.7, "centre_eV": -1.82, "lower_mark_eV": -4.3, "upper_mark_eV": -0.2}}, "shares_within_0.3_eV_of_the_valence_band_top_percent": {"O 2p": 98, "the rest": 1}, "shares_within_0.3_eV_of_the_conduction_band_bottom_percent": {"Re 5d": 50, "O 2p": 45, "the rest": 5}, "shares_of_the_highest_filled_state_percent": {"O 2p": 99, "the rest": 1}, "shares_of_the_lowest_empty_state_percent": {"Re 5d": 49, "O 2p": 43, "the rest": 8}}, "ground_state": {"method": "r²SCAN", "program": "our DFT code", "energy_above_hull_meV_per_atom": 0, "magnetic_order": "none"}, "run_times": {"this_property": ["Our DFT code, r²SCAN single point with density of states (36 atoms, 36 k-points, 378-point k-mesh for the density of states): 96 s on 16 vCPUs (AMD EPYC)."]}}